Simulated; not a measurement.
{"formula": "Nb2AlSb3", "space_group": "P-4m2", "property": "relaxed structure and formation energy", "method": {"name": "r²SCAN", "program": "dft", "known_error": "On compounds other than oxides and halides in our tests, it missed measured formation enthalpies by 0.06 eV per atom and volumes by 1.6% on average. Its competing phases and elements may have used any of our builds. Put on one zero, their energies agreed within 0.13 meV per atom in nine of ten, but about one magnetic run in fifty ended in another state."}, "notes": ["A learned potential took the relaxation's first steps, and DFT finished it. No distortion of lower symmetry was looked for, except any that an order of spins or orbitals brings, so the crystal may be unstable against one.", "The values with spin–orbit coupling rest on a further run, with no atom moved. All the others leave it out.", "The hull is built from a list of measured and predicted phases of these elements, in the same method. Most of those were relaxed by a learned potential and then loosely by DFT, which in a few left the potential's cell as it was.", "In our tests the cohesive energies of 22 transition metals missed by 0.4 eV per atom on average, and a compound carries its elements' errors in proportion.", "The states at the Fermi level are averaged over about 0.1 eV.", "A label such as Sb1 counts that element's sites, in the structure's order.", "The formation energy is relative to bcc Nb, fcc Al and rhombohedral Sb.", "Our list of phases has no other structure of this formula, so none was compared."], "structure": {"cell": {"a": 3.834, "c": 8.364}, "sites": [["Nb", "2g", 0, 0.5, 0.2552], ["Al", "1a", 0, 0, 0], ["Sb", "1b", 0.5, 0.5, 0], ["Sb", "2g", 0, 0.5, 0.613]], "relaxed_in": "r²SCAN", "before_relaxation": {"source": "a calculated one from the Alexandria database", "space_group": "P-4m2", "cell": {"a": 3.849, "c": 8.396}, "sites": [["Nb", "2g", 0, 0.5, 0.2548], ["Al", "1a", 0, 0, 0], ["Sb", "1b", 0.5, 0.5, 0], ["Sb", "2g", 0, 0.5, 0.6124]]}}, "values": {"formation_energy_eV_per_atom": -0.335, "energy_above_hull_meV_per_atom": 24, "cohesive_energy_eV_per_atom": 4.35, "band_gap_eV": 0.0, "states_at_fermi_level_per_eV_per_atom": 0.19, "unenhanced_sommerfeld_coefficient_mJ_per_K2_per_mol_of_atoms": 0.46, "density_g_per_cm3": 7.81, "volume_Å3_per_atom": 20.49, "magnetic_order": "none", "formation_energy_with_spin_orbit_eV_per_atom": -0.334, "band_gap_with_spin_orbit_eV": 0.0, "states_at_fermi_level_with_spin_orbit_per_eV_per_atom": 0.19, "dimensions_of_bonding": 3, "is_polar": false, "nearest_neighbours_Å": {"Al–Sb": 2.71, "Nb–Al": 2.87, "Nb–Sb": 2.87}, "neighbours": {"Nb": "2 Al at 2.87 Å and 7 Sb (2 at 2.87, 4 at 2.93 and 1 at 2.99 Å)", "Al": "4 Sb at 2.71 Å and 4 Nb at 2.87 Å", "Sb1": "4 Al at 2.71 Å and 4 Nb at 2.87 Å", "Sb2": "5 Nb (4 at 2.93 and 1 at 2.99 Å) and 4 Sb at 3.30 Å"}, "shortest_distances_of_other_pairs_Å": {"Nb–Nb": 3.83, "Al–Al": 3.83}, "lowest_mixture_of_other_formulas": [{"formula": "NbSb2", "space_group": "C2/m", "share_of_atoms": 0.694, "formation_energy_eV_per_atom": -0.319, "structure_is_from": "the Materials Project"}, {"formula": "NbAl3", "space_group": "I4/mmm", "share_of_atoms": 0.222, "formation_energy_eV_per_atom": -0.481, "structure_is_from": "the Materials Project"}, {"formula": "Nb5Sb4", "space_group": "I4/m", "share_of_atoms": 0.083, "formation_energy_eV_per_atom": -0.367, "structure_is_from": "the Materials Project"}], "energy_above_that_mixture_meV_per_atom": 24}, "notes_on_the_results": {"notes": ["No lower state came from starting with parallel spins.", "It has no gap, as the valence and conduction bands overlap, by at least 0.61 eV.", "With spin–orbit coupling it has no gap, as the valence and conduction bands overlap by at least 0.55 eV. Without it there is none, as they overlap by at least 0.61 eV. The two overlaps come from different k-points, so a change in them needn't all be the coupling's."]}, "run_times": {"relaxation_and_ground_state": ["The learned potential PET-MAD, first guess at the structure, which DFT may not use (6 atoms): 14 s on 4 vCPUs (AMD EPYC).", "r²SCAN single point, 5 runs (6 atoms): from 7 s (294 k-points, light settings) to 11 s (648 k-points) on 4 vCPUs (AMD EPYC), summing to 48 s.", "r²SCAN relaxation (6 atoms, 294 k-points, 5 steps): 13 s on 4 vCPUs (AMD EPYC).", "r²SCAN single point with band energies, 2 runs (6 atoms, 384 k-points): 11 s (bands at 11 k-points) and 19 s (bands at 178 k-points) on 4 vCPUs (AMD EPYC).", "r²SCAN single point with band energies (6 atoms, 384 k-points, bands at 541 k-points): 12 s on 16 vCPUs (AMD EPYC).", "r²SCAN single point with density of states (6 atoms, 144 k-points, 1,152-point k-mesh for the density of states): 12 s on 4 vCPUs (AMD EPYC).", "r²SCAN+SOC single point with density of states (6 atoms, 144 k-points, 1,152-point k-mesh for the density of states): 13 s on 16 vCPUs (AMD EPYC).", "r²SCAN+SOC single point with band energies (6 atoms, 144 k-points, bands at 13 k-points): 16 s on 4 vCPUs (AMD EPYC).", "Together these used 16 vCPU-minutes."]}}